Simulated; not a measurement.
{"material": "ZrOs", "space_group": "Pm-3m (221)", "method": "Plane-wave PAW DFT in our DFT code, on a perfect, fully ordered crystal, which may really be disordered, or stable only at another pressure or temperature. The main method, r²SCAN, relaxed it at 0 K within its space group, and searched its primitive cell for a lower electronic or magnetic state. Its Fermi surface is in r²SCAN, PBEsol, LAK (the meta-GGA of Lebeda, Aschebrock and Kümmel), HSE06 and r²SCAN with spin–orbit coupling, all from that structure and any moments, with no further search. Spin–orbit coupling is left out unless it's named. The interpolated bands were cut into sheets at a row of energies, for a thermal mean at 295 K, and Chambers's formula was summed over the electrons' semiclassical orbits on them, without magnetic breakdown. Except in any section on phonons, the scattering isn't calculated. Every state is assumed to have either the same mean free path λ or the same relaxation time, whose size then cancels from the weak-field Hall coefficient.", "definitions": "The Hall tensor R is that of E = (R B) × J, and is negative for electrons. Its mean is a third of its trace. The Hall density is 1/|eR|, from that mean, and counts the carriers only for a single round pocket. ρλ is the resistivity times an equal path, and its mean is that of the mean conductivity. The Hall mobility is the size of the mean R over the mean resistivity, so in an anisotropic metal it mixes directions. It's left out where the anisotropy is extreme, or puts it above the mobility for every choice of axes. The ballistic conductance is per area of the named plane. x lies along a, y in the plane of a and b, and z at right angles to both.", "tests": "Our tests, as shares of a Hall tensor's largest component (or of 0.5e-10 m³/C, if that is more), for assumed scattering: in the main method, finer meshes and sheets moved about 4,000 metals' tensors at 0 K by a median 0.3%, about one in 100 by over 10%, and the worst by 56%. Our own sum over the triangles stands in for the orbits where the usual sheets failed, where ρλ differs over tenfold between directions, or where the tensors at 0 and 295 K lie very far apart. In PBEsol, VASP with BoltzTraP2 repeated 131 cells of up to 8 atoms within a median 2.5% for equal paths and 5% for equal times, though a tenth were over about 20% off, and the worst 73%. The finer settings moved the mean transverse magnetoresistance at 100 T nm by a median 0.3% of itself and up to 20%, where it's over 0.001%. HSE06's k-mesh is twice as coarse as the others', and neither it nor the phonons' meshes were tested.", "lab_check": "Our Hall coefficients missed their lab check, which was fixed beforehand for equal paths. In 15 nonmagnetic compounds at room temperature, two of them silicides and none an aluminide, the main method's differed from the measured ones by a median 59%, with one sign wrong, and 5 of 14 elements' signs were wrong too. For equal times the compounds' differed by 57%, with no sign wrong. With the phonons' own scattering they differed by 39%, with no sign wrong, in the 14 that gave a value. Most of the measurements are of films or were read off figures, and three doubtful ones were left out. Other studies of three of our worst misses, which we looked for only afterwards, differ from those used by up to tenfold and lie nearer to ours, so these figures may overstate our errors up to twofold.", "series": ["Crystals in Pm-3m with 1 Os and 1 X in the primitive cell: Hall coefficients", "Crystals in Pm-3m with 1 Zr and 1 X in the primitive cell: Hall coefficients"], "with_the_phonons'_scattering": {"method": "The linearised Boltzmann equation was solved at 295 K, at each functional's own 0 K lattice and without spin–orbit coupling, with harmonic phonons and their couplings from density-functional perturbation theory. It leaves out thermal expansion, anharmonicity, defects and all other scattering. The mean free path is ρλ over the resistivity, averaged over three axes.", "by_method": {"r²SCAN": {"Hall_coefficient_1e-10_m3_C": 12.1, "resistivity_uohm_cm": 4.04, "mean_free_path_nm": 48.9, "Hall_mobility_cm2_V_s": 300.0, "cell_lengths_A": [3.273, 3.273, 3.273]}, "PBEsol": {"Hall_coefficient_1e-10_m3_C": 9.87, "resistivity_uohm_cm": 3.95, "mean_free_path_nm": 42.4, "Hall_mobility_cm2_V_s": 250.0, "cell_lengths_A": [3.247, 3.247, 3.247]}, "RPBE": {"Hall_coefficient_1e-10_m3_C": 12.0, "resistivity_uohm_cm": 4.38, "mean_free_path_nm": 43.7, "Hall_mobility_cm2_V_s": 270.0, "cell_lengths_A": [3.299, 3.299, 3.299]}}, "the_resistivity's_lab_check": "This method missed its lab check. At room temperature the main method differed from the measured phonon-limited resistivities of 10 compounds by a factor of 1.6 on average (7 too low). Studies of one compound can differ by 70%. It differed from 16 less certain values, most of which include defects' resistance, by a factor of 1.9 on average (15 too low)."}, "Hall_coefficient_at_295_K_for_assumed_scattering_1e-10_m3_C": {"r²SCAN": {"equal_mean_free_paths": 3.4, "equal_relaxation_times": 5.19}, "PBEsol": {"equal_mean_free_paths": 3.0, "equal_relaxation_times": 4.65}, "LAK": {"equal_mean_free_paths": 4.03, "equal_relaxation_times": 5.82}, "HSE06": {"equal_mean_free_paths": 4.26, "equal_relaxation_times": 6.39}, "r²SCAN with spin–orbit coupling": {"equal_mean_free_paths": 3.19, "equal_relaxation_times": 5.04}}, "its_mean_for_equal_paths": {"sign": "All 5 methods with a value have it positive, though they share that assumption.", "range_across_methods_1e-10_m3_C": 1.26, "as_percent_of_their_mean_size": 35.0}, "from_that_mean": {"r²SCAN": {"sign": "as of holes", "Hall_density_1e22_per_cm3": 1.84, "Hall_density_per_atom": 0.322, "Hall_mobility_for_each_nm_of_path_cm2_V_s": 1.72}, "PBEsol": {"sign": "as of holes", "Hall_density_1e22_per_cm3": 2.08, "Hall_density_per_atom": 0.365, "Hall_mobility_for_each_nm_of_path_cm2_V_s": 1.68}, "LAK": {"sign": "as of holes", "Hall_density_1e22_per_cm3": 1.55, "Hall_density_per_atom": 0.272, "Hall_mobility_for_each_nm_of_path_cm2_V_s": 1.79}, "HSE06": {"sign": "as of holes", "Hall_density_1e22_per_cm3": 1.46, "Hall_density_per_atom": 0.257, "Hall_mobility_for_each_nm_of_path_cm2_V_s": 1.78}, "r²SCAN with spin–orbit coupling": {"sign": "as of holes", "Hall_density_1e22_per_cm3": 1.96, "Hall_density_per_atom": 0.343, "Hall_mobility_for_each_nm_of_path_cm2_V_s": 1.5}}, "by_band_in_r²SCAN_for_equal_paths": {"about": "The bands near the Fermi level, upwards in energy, but for those with next to no part. Two that a screw axis sticks together on a face of the zone count as one.", "bands": [{"percent_of_the_conductivity": 17.3, "part_of_the_mean_Hall_coefficient_1e-10_m3_C": 3.11}, {"percent_of_the_conductivity": 42.2, "part_of_the_mean_Hall_coefficient_1e-10_m3_C": 4.53}, {"percent_of_the_conductivity": 40.5, "part_of_the_mean_Hall_coefficient_1e-10_m3_C": -4.24}]}, "magnetoresistance": {"about": "The rise of the resistivity in a field, in % and to no finer than 0.001, for equal paths. It depends only on the field times the path. A mean is over fields and currents along x, y and z. These values have no lab check.", "transverse_mean": {"r²SCAN": {"100 T nm": 1.1, "1000 T nm": 47.0}, "PBEsol": {"100 T nm": 1.1, "1000 T nm": 45.0}, "LAK": {"100 T nm": 1.2, "1000 T nm": 51.0}, "HSE06": {"100 T nm": 1.1, "1000 T nm": 51.0}, "r²SCAN with spin–orbit coupling": {"100 T nm": 0.82, "1000 T nm": 45.0}}, "longitudinal_mean": {"r²SCAN": {"100 T nm": 0.15, "1000 T nm": 2.2}, "PBEsol": {"100 T nm": 0.14, "1000 T nm": 2.1}, "LAK": {"100 T nm": 0.18, "1000 T nm": 2.3}, "HSE06": {"100 T nm": 0.14, "1000 T nm": 2.0}, "r²SCAN with spin–orbit coupling": {"100 T nm": 0.043, "1000 T nm": 0.86}}}, "Fermi_surface": {"r²SCAN": {"rho_lambda_1e-16_ohm_m2": 19.8, "mean_speed_1e5_m_s": 9.4, "ballistic_conductance_1e15_S_m2": {"(001)": 0.37, "(110)": 0.38, "(111)": 0.386}}, "PBEsol": {"rho_lambda_1e-16_ohm_m2": 17.8, "mean_speed_1e5_m_s": 9.04, "ballistic_conductance_1e15_S_m2": {"(001)": 0.409, "(110)": 0.423, "(111)": 0.43}}, "LAK": {"rho_lambda_1e-16_ohm_m2": 22.5, "mean_speed_1e5_m_s": 9.27, "ballistic_conductance_1e15_S_m2": {"(001)": 0.326, "(110)": 0.334, "(111)": 0.339}}, "HSE06": {"rho_lambda_1e-16_ohm_m2": 23.9, "mean_speed_1e5_m_s": 9.86, "ballistic_conductance_1e15_S_m2": {"(001)": 0.309, "(110)": 0.314, "(111)": 0.317}}, "r²SCAN with spin–orbit coupling": {"rho_lambda_1e-16_ohm_m2": 21.3, "mean_speed_1e5_m_s": 8.77, "ballistic_conductance_1e15_S_m2": {"(001)": 0.354, "(110)": 0.351, "(111)": 0.353}}}, "at_0_K": {"Hall_coefficient_1e-10_m3_C": {"r²SCAN": {"equal_mean_free_paths": 3.4, "equal_relaxation_times": 5.2}}, "largest_change_of_a_component_with_finer_meshes_and_sheets_in_r²SCAN": {"equal_mean_free_paths": {"1e-10_m3_C": 0.002, "percent_of_the_largest_component": 0.1}, "equal_relaxation_times": {"1e-10_m3_C": 0.003, "percent_of_the_largest_component": 0.1}}}, "copper_calculated_likewise": {"Hall_coefficient_at_295_K_1e-10_m3_C": {"with_the_phonons'_scattering": {"r²SCAN": -0.399, "PBEsol": -0.389, "RPBE": -0.477}, "equal_mean_free_paths": {"r²SCAN": -0.357, "PBEsol": -0.358, "LAK": -0.35, "HSE06": -0.375}, "equal_relaxation_times": {"r²SCAN": -0.452, "PBEsol": -0.453, "LAK": -0.444, "HSE06": -0.472}}, "transverse_magnetoresistance_at_100_T_nm_percent": {"r²SCAN": 0.027, "PBEsol": 0.027, "LAK": 0.027, "HSE06": 0.028}}, "structure_in_r²SCAN": {"conventional_cell": {"lengths_A": [3.273, 3.273, 3.273], "angles_deg": [90.0, 90.0, 90.0]}, "primitive_vectors_A": [[3.273, 0.0, 0.0], [0.0, 3.273, 0.0], [0.0, 0.0, 3.273]], "fractional_sites": [["Zr", 0.0, 0.0, 0.0], ["Os", 0.5, 0.5, 0.5]]}, "run_times": ["r²SCAN relaxation of the crystal, with a search for lower electronic states, in our DFT code (2 atoms): 40 s on 32 vCPUs (Intel Xeon).", "r²SCAN Fermi sheets at 295 K, with their orbits in a magnetic field, in our DFT code (2 atoms): 33 s on 16 vCPUs (Intel Xeon).", "r²SCAN Fermi sheets at 0 K, with their orbits in a magnetic field, in our DFT code, 2 runs (2 atoms): 7 to 9 s each on 16 vCPUs (AMD EPYC, Intel Xeon).", "PBEsol Fermi sheets at 295 K, with their orbits in a magnetic field, in our DFT code (2 atoms): 25 s on 16 vCPUs (Intel Xeon).", "LAK Fermi sheets at 295 K, with their orbits in a magnetic field, in our DFT code (2 atoms): 41 s on 16 vCPUs (Intel Xeon).", "HSE06 Fermi sheets at 295 K, with their orbits in a magnetic field, in our DFT code (2 atoms): 19 s on 16 vCPUs (AMD EPYC).", "r²SCAN with spin–orbit coupling Fermi sheets at 295 K, with their orbits in a magnetic field, in our DFT code (2 atoms): 27 s on 16 vCPUs (AMD EPYC).", "r²SCAN phonons and their Hall coefficient, in our DFT code (2 atoms): 195 s on 32 vCPUs (AMD EPYC).", "PBEsol relaxation of the crystal, with a search for lower electronic states, in our DFT code (2 atoms): 17 s on 32 vCPUs (Intel Xeon).", "PBEsol phonons and their Hall coefficient, in our DFT code (2 atoms): 412 s on 32 vCPUs (Intel Xeon).", "RPBE relaxation of the crystal, with a search for lower electronic states, in our DFT code (2 atoms): 38 s on 32 vCPUs (Intel Xeon).", "RPBE phonons and their Hall coefficient, in our DFT code (2 atoms): 163 s on 32 vCPUs (Intel Xeon)."]}